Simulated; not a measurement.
{"material": "amorphous Sn₇₈Ga₁₃Zn₉ oxide", "family": "amorphous oxide semiconductors", "design": {"base": "Sn", "second": "Zn", "second_percent": 9, "third": "Ga", "third_percent": 13, "fourth": null, "fourth_percent": 0}, "nominal_atomic_percent": {"Ga": 4.57, "O": 64.85, "Sn": 27.42, "Zn": 3.16}, "method": "One cell of this glass, which learned potentials quenched from the melt and DFT then relaxed. One cell's values scatter about the glass's. Springs kept the hot anions from pairing. So fast a quench leaves more disorder than a real glass has, and the composition may really crystallise or unmix. VASP then calculated the cells in r²SCAN+rVV10 at one k-point, without spin. A cell counts as relaxed if no force is over 0.15 eV/Å. A learned potential proposes how the ions follow a strain or a field, and directions in which it slides are pinned. That can leave one cell's modulus a fifth too high. The moduli are Voigt's averages, an upper bound. Neighbours are counted within 1.32 times the cation's usual distance to its three nearest anions, and their means are over the cations. The mean bond length averages each kind of bond's median. The formation energy is from the elements' crystals and molecules, whose runs had their own cutoff and k-meshes, with no correction. The electrons' responses are plain r²SCAN's. ε∞ is from our DFT code, by perturbation theory on a 3×3×3 mesh, with the cells as VASP had relaxed them. The ions' part of κ is VASP's, with Born charges from a finite field at one k-point. The spectrum is VASP's, of independent electrons on a 3×3×3 mesh, with the empty bands raised by HSE06's shift. Tauc's line is fitted where α is 30,000 to 200,000 per cm, and no gap is given where it ends well below the cells' lowest transitions. The index is at 633 nm, from our DFT code's ε∞, with that spectrum's dispersion.", "check_against_measurements": {"summary": "Against measurements on dense films and bulk glasses of oxides and oxynitrides, this method's mean error, and its root-mean-square error in a change, were: density 1% low and 5% (45 cases); Young's modulus 18% low and 21% (29 cases); index 1% high and 3% (34 cases); dielectric constant κ 3% low and 37% (76 cases); Tauc gap 13% low and 23% (31 cases, and 1 with no value). Over amorphous materials of all sorts, they were 1% high and 2% for 50 bond lengths, and 1% high and 13% for 53 coordination numbers. No formation energy or thermal conductivity was compared. Those cases had ε∞ from VASP's finite field at one k-point, so the index and κ with our DFT code's ε∞ haven't been compared with measurements.", "properties": {"density": {"bar": "met", "least_change_taken_as_resolved": "12%"}, "Young's modulus": {"bar": "missed, with an error in a change of 21% (23% among films), against a bar of 11% and 64% for predicting no change", "least_change_taken_as_resolved": "26%"}, "refractive index": {"bar": "missed, with an error in a change of 4.1% among films, against a bar of 3.5% and 19% for predicting no change", "least_change_taken_as_resolved": "7%"}, "dielectric constant κ": {"bar": "missed, with an error in a change of 37% (45% among films), against a bar of 15% and 90% for predicting no change", "least_change_taken_as_resolved": "57%"}, "mean bond length": {"bar": "missed, with an error in a change of 2.7% among films, against a bar of 2% and 22% for predicting no change", "least_change_taken_as_resolved": "4%"}, "mean coordination number": {"bar": "missed, with an error in a change of 13% (15% among films), against a bar of 10% and 69% for predicting no change", "least_change_taken_as_resolved": "17%"}}}, "atoms_in_the_cell": {"Ga": 4, "O": 63, "Sn": 27, "Zn": 3}, "density_g_per_cm3": 6.538, "youngs_modulus_gpa": 138.717, "mean_coordination": 5.676, "mean_bond_length_angstrom": 2.05, "formation_energy_ev_per_atom": -1.761, "static_dielectric_constant": 13.85, "refractive_index": 2.153, "bulk_modulus_gpa": 126.841, "shear_modulus_gpa": 52.635, "electronic_dielectric_constant": 4.387, "hse06_gap_between_levels_at_gamma_ev": 2.115, "failures": [], "structure_from_the_learned_potential": {"cubic_cell_side_angstrom": 10.612, "positions_angstrom": {"Ga": [[2.503, 1.009, 9.526], [5.365, 0.754, 2.444], [6.118, 4.333, 2.798], [1.253, 9.372, 7.724]], "O": [[4.153, 2.27, 8.843], [9.09, 6.431, 4.735], [6.459, 6.18, 6.781], [4.305, 1.53, 3.868], [6.873, 8.464, 3.171], [4.272, 4.04, 3.077], [8.695, 6.659, 1.316], [4.132, 4.423, 0.201], [3.189, 6.982, 3.511], [1.426, 10.113, 9.378], [1.156, 10.5, 1.684], [3.09, 9.523, 3.928], [4.543, 7.971, 5.559], [1.815, 0.215, 6.683], [1.084, 5.461, 4.924], [4.778, 2.009, 1.165], [2.769, 5.101, 8.169], [8.442, 3.628, 9.368], [5.743, 4.46, 8.8], [8.785, 0.576, 5.274], [8.038, 6.211, 9.517], [8.711, 9.888, 9.046], [1.011, 8.193, 4.996], [4.97, 7.549, 8.91], [1.991, 7.657, 7.442], [4.469, 7.329, 1.283], [1.108, 7.925, 1.824], [9.455, 1.182, 2.854], [8.094, 4.772, 3.018], [10.205, 3.085, 4.903], [4.45, 0.631, 6.407], [9.286, 9.473, 0.936], [10.527, 7.707, 9.626], [1.01, 0.491, 4.288], [1.674, 2.27, 8.378], [4.089, 10.398, 9.593], [10.193, 9.619, 6.865], [6.868, 4.058, 1.033], [4.714, 9.745, 1.835], [0.355, 4.304, 7.571], [0.097, 4.714, 10.109], [6.875, 1.434, 7.033], [1.97, 2.12, 0.331], [10.073, 6.615, 7.126], [2.406, 6.7, 10.151], [9.856, 1.551, 10.494], [6.008, 6.034, 3.691], [9.871, 3.484, 1.773], [6.328, 9.683, 7.992], [1.887, 2.526, 2.916], [6.306, 0.114, 4.191], [6.823, 2.819, 3.856], [7.193, 0.628, 1.836], [8.229, 4.183, 6.416], [3.479, 5.239, 5.579], [1.979, 4.864, 2.141], [7.766, 8.683, 6.224], [9.689, 1.566, 7.566], [2.294, 2.644, 5.62], [5.013, 3.38, 6.238], [6.635, 1.411, 9.756], [6.892, 9.003, 0.077], [9.543, 8.902, 3.747]], "Sn": [[8.627, 8.002, 10.252], [1.057, 9.292, 3.286], [10.386, 2.91, 8.947], [2.948, 0.601, 5.025], [9.678, 8.054, 5.733], [8.838, 4.769, 0.478], [0.412, 1.726, 1.617], [5.335, 0.74, 8.255], [3.183, 3.257, 1.488], [2.558, 6.623, 1.518], [10.013, 4.918, 5.93], [3.167, 3.38, 7.328], [8.136, 0.325, 0.067], [2.408, 4.149, 4.136], [2.563, 7.033, 5.529], [5.828, 1.775, 5.308], [8.816, 2.985, 3.464], [0.955, 6.124, 8.747], [5.663, 3.152, 10.295], [7.485, 4.946, 8.049], [4.944, 8.801, 10.558], [8.115, 10.272, 3.438], [4.762, 8.262, 3.322], [7.911, 6.759, 3.192], [0.071, 1.215, 5.884], [5.875, 8.018, 7.078], [8.243, 10.506, 7.194]], "Zn": [[0.624, 9.162, 0.265], [5.419, 5.198, 5.466], [4.13, 5.822, 9.366]]}}, "structure_relaxed_by_dft": {"cubic_cell_side_angstrom": 10.599, "positions_angstrom": {"Ga": [[2.509, 1.01, 9.516], [5.344, 0.746, 2.441], [6.107, 4.331, 2.796], [1.247, 9.36, 7.723]], "O": [[4.147, 2.271, 8.836], [9.083, 6.428, 4.728], [6.465, 6.173, 6.764], [4.29, 1.531, 3.863], [6.877, 8.456, 3.165], [4.26, 4.041, 3.079], [8.685, 6.644, 1.315], [4.132, 4.43, 0.21], [3.186, 6.96, 3.51], [1.423, 10.106, 9.376], [1.184, 10.493, 1.681], [3.093, 9.502, 3.93], [4.542, 7.963, 5.556], [1.817, 0.213, 6.676], [1.079, 5.454, 4.911], [4.761, 2.01, 1.16], [2.762, 5.093, 8.176], [8.436, 3.62, 9.348], [5.738, 4.452, 8.782], [8.77, 0.581, 5.263], [8.023, 6.209, 9.493], [8.694, 9.882, 9.035], [1.012, 8.183, 4.992], [4.969, 7.543, 8.888], [1.986, 7.643, 7.433], [4.481, 7.292, 1.285], [1.104, 7.905, 1.829], [9.442, 1.174, 2.843], [8.068, 4.765, 3.055], [10.193, 3.081, 4.889], [4.439, 0.63, 6.408], [9.275, 9.463, 0.947], [10.51, 7.703, 9.603], [1.002, 0.49, 4.278], [1.672, 2.262, 8.353], [4.09, 10.383, 9.592], [10.179, 9.616, 6.857], [6.869, 4.059, 1.029], [4.703, 9.715, 1.833], [0.345, 4.297, 7.555], [0.102, 4.719, 10.095], [6.868, 1.438, 7.03], [1.956, 2.146, 0.314], [10.05, 6.606, 7.121], [2.407, 6.72, 10.14], [9.843, 1.553, 10.488], [5.983, 6.056, 3.679], [9.85, 3.49, 1.771], [6.324, 9.674, 7.981], [1.877, 2.518, 2.914], [6.289, 0.094, 4.198], [6.803, 2.79, 3.835], [7.179, 0.637, 1.835], [8.215, 4.164, 6.39], [3.471, 5.228, 5.587], [1.962, 4.855, 2.139], [7.759, 8.672, 6.217], [9.673, 1.569, 7.556], [2.289, 2.644, 5.609], [5.012, 3.373, 6.23], [6.628, 1.41, 9.748], [6.879, 8.977, 0.083], [9.538, 8.899, 3.744]], "Sn": [[8.616, 7.998, 10.238], [1.059, 9.281, 3.281], [10.387, 2.902, 8.937], [2.941, 0.595, 5.018], [9.671, 8.049, 5.726], [8.837, 4.765, 0.462], [0.415, 1.723, 1.617], [5.33, 0.741, 8.248], [3.174, 3.257, 1.486], [2.559, 6.61, 1.518], [9.997, 4.915, 5.913], [3.167, 3.384, 7.315], [8.13, 0.328, 0.074], [2.402, 4.144, 4.131], [2.56, 7.024, 5.523], [5.82, 1.764, 5.304], [8.798, 2.974, 3.456], [0.96, 6.126, 8.736], [5.658, 3.151, 10.282], [7.482, 4.934, 8.028], [4.93, 8.775, 10.548], [8.1, 10.258, 3.432], [4.771, 8.235, 3.327], [7.908, 6.751, 3.188], [0.072, 1.222, 5.875], [5.882, 8.009, 7.064], [8.239, 10.505, 7.184]], "Zn": [[0.639, 9.143, 0.271], [5.415, 5.189, 5.458], [4.134, 5.823, 9.359]]}}, "run_times": ["r²SCAN response to a field in our DFT code, 4 runs (97 to 102 atoms): 26 to 32 s each on one H100."]}